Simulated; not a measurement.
{"series": "Responses to fields and strains: ZrO2 with n Sr on cation sites and n anion vacancies, in a cell of 32 formula units, as a (001) film at -2% strain", "what_changes": "the number n", "about": "These values are gathered from the members' own records, and the series may have further members that aren't given here. A pair of members is compared in the methods that have both. The methods disagree on it if two put it in opposite orders, each by more than any stated margin, and it's otherwise too close to tell if one is within that margin. Signs are counted likewise. A percentage is null where the mean size is within the margin. Agreement between methods doesn't show that they're right.", "quantities": [{"quantity": "the polar phase's static permittivity normal to the film", "methods_and_checks": ["DFT, for one domain at 0 K, from structures that the learned potential PET-MAD proposed. Each functional has its own relaxations. Against measurements, the static permittivity of stress-free cells in r²SCAN+rVV10 had errors of −31 to +145% (8 values) in HfO2 and its alloys and −11 to +27% (6 values) in ZrO2 and its alloys."], "members": [{"member": "n = 0 (Zr32O64)", "r²SCAN+rVV10": 25.7, "r²SCAN": 26.4, "PBEsol": 26.4, "LDA": 24.9}, {"member": "n = 1 (Zr31SrO63)", "r²SCAN+rVV10": 26.9, "r²SCAN": 27.4, "PBEsol": 27.7, "LDA": 26.7}, {"member": "n = 2 (Zr30Sr2O62)", "r²SCAN+rVV10": 28.3, "r²SCAN": 28.7, "PBEsol": 29.2, "LDA": 29.2}], "agreement": {"margin": 0.3, "all methods": {"on_each_member's_sign": {"agree": 3, "disagree": 0}, "on_each_pair's_order": {"agree": 3, "disagree": 0}}, "r²SCAN against r²SCAN+rVV10": {"on_each_member's_sign": {"agree": 3, "disagree": 0}, "on_each_pair's_order": {"agree": 3, "disagree": 0}, "mean_difference": 0.533, "mean_absolute_difference_as_percent_of_the_mean_size": 2.0, "mean_absolute_difference_in_changes_between_members_as_percent_of_their_mean_size": 11.5}, "PBEsol against r²SCAN+rVV10": {"on_each_member's_sign": {"agree": 3, "disagree": 0}, "on_each_pair's_order": {"agree": 3, "disagree": 0}, "mean_difference": 0.8, "mean_absolute_difference_as_percent_of_the_mean_size": 3.0, "mean_absolute_difference_in_changes_between_members_as_percent_of_their_mean_size": 7.7}, "LDA against r²SCAN+rVV10": {"on_each_member's_sign": {"agree": 3, "disagree": 0}, "on_each_pair's_order": {"agree": 3, "disagree": 0}, "mean_difference": -0.0333, "mean_absolute_difference_as_percent_of_the_mean_size": 2.3, "mean_absolute_difference_in_changes_between_members_as_percent_of_their_mean_size": 65.4}}}, {"quantity": "the polar phase's e33, in C/m²", "methods_and_checks": ["DFT, for one domain at 0 K, from structures that the learned potential PET-MAD proposed. Each functional has its own relaxations. Signs are for an axis along the polarisation, as counted from the fluorite structure. This quantity wasn't checked against measurements in HfO2 or ZrO2."], "members": [{"member": "n = 0 (Zr32O64)", "r²SCAN+rVV10": -0.98, "r²SCAN": -0.76, "PBEsol": -0.9, "LDA": -1.19}, {"member": "n = 1 (Zr31SrO63)", "r²SCAN+rVV10": -1.05, "r²SCAN": -0.78, "PBEsol": -0.94, "LDA": -1.3}, {"member": "n = 2 (Zr30Sr2O62)", "r²SCAN": -0.84, "PBEsol": -1.01, "LDA": -1.44}]}, {"quantity": "the polar phase's d33 with its plane clamped, in pm/V", "methods_and_checks": ["DFT, for one domain at 0 K, from structures that the learned potential PET-MAD proposed. Each functional has its own relaxations. Signs are for an axis along the polarisation, as counted from the fluorite structure. This quantity wasn't checked against measurements in HfO2 or ZrO2."], "members": [{"member": "n = 0 (Zr32O64)", "r²SCAN+rVV10": -2.43, "r²SCAN": -1.87, "PBEsol": -2.28, "LDA": -2.91}, {"member": "n = 1 (Zr31SrO63)", "r²SCAN+rVV10": -2.74, "r²SCAN": -2.02, "PBEsol": -2.52, "LDA": -3.36}, {"member": "n = 2 (Zr30Sr2O62)", "r²SCAN": -2.32, "PBEsol": -2.86, "LDA": -3.89}]}, {"quantity": "the tetragonal phase's static permittivity normal to the film, with its fourfold axis in the film's plane", "methods_and_checks": ["DFT, for one domain at 0 K, from structures that the learned potential PET-MAD proposed. Each functional has its own relaxations. Against measurements, the static permittivity of stress-free cells in r²SCAN+rVV10 had errors of −31 to +145% (8 values) in HfO2 and its alloys and −11 to +27% (6 values) in ZrO2 and its alloys."], "members": [{"member": "n = 0 (Zr32O64)", "r²SCAN+rVV10": 52.7, "r²SCAN": 59.8, "PBEsol": 56.1, "LDA": 45.2}, {"member": "n = 2 (Zr30Sr2O62)", "r²SCAN+rVV10": 52.1, "r²SCAN": 71.7, "PBEsol": 55.1, "LDA": 40.0}], "agreement": {"margin": 0.5, "all methods": {"on_each_member's_sign": {"agree": 2, "disagree": 0}, "on_each_pair's_order": {"agree": 0, "disagree": 1}}, "r²SCAN against r²SCAN+rVV10": {"on_each_member's_sign": {"agree": 2, "disagree": 0}, "on_each_pair's_order": {"agree": 0, "disagree": 1}, "mean_difference": 13.3, "mean_absolute_difference_as_percent_of_the_mean_size": 25.5, "mean_absolute_difference_in_changes_between_members_as_percent_of_their_mean_size": 2083.3}, "PBEsol against r²SCAN+rVV10": {"on_each_member's_sign": {"agree": 2, "disagree": 0}, "on_each_pair's_order": {"agree": 1, "disagree": 0}, "mean_difference": 3.2, "mean_absolute_difference_as_percent_of_the_mean_size": 6.1, "mean_absolute_difference_in_changes_between_members_as_percent_of_their_mean_size": 66.7}, "LDA against r²SCAN+rVV10": {"on_each_member's_sign": {"agree": 2, "disagree": 0}, "on_each_pair's_order": {"agree": 1, "disagree": 0}, "mean_difference": -9.8, "mean_absolute_difference_as_percent_of_the_mean_size": 18.7, "mean_absolute_difference_in_changes_between_members_as_percent_of_their_mean_size": 766.7}}}, {"quantity": "the monoclinic phase's static permittivity normal to the film, with its long axis (when stress-free) along the film's normal and its twofold axis in the film's plane", "methods_and_checks": ["DFT, for one domain at 0 K, from structures that the learned potential PET-MAD proposed. Each functional has its own relaxations. Against measurements, the static permittivity of stress-free cells in r²SCAN+rVV10 had errors of −31 to +145% (8 values) in HfO2 and its alloys and −11 to +27% (6 values) in ZrO2 and its alloys."], "members": [{"member": "n = 0 (Zr32O64)", "r²SCAN+rVV10": 16.0, "r²SCAN": 16.2, "PBEsol": 16.4, "LDA": 15.6}, {"member": "n = 1 (Zr31SrO63)", "r²SCAN+rVV10": 16.4, "r²SCAN": 16.6, "PBEsol": 16.8, "LDA": 15.9}, {"member": "n = 2 (Zr30Sr2O62)", "r²SCAN+rVV10": 17.2, "r²SCAN": 17.3, "PBEsol": 17.7, "LDA": 17.1}], "agreement": {"margin": 0.2, "all methods": {"on_each_member's_sign": {"agree": 3, "disagree": 0}, "on_each_pair's_order": {"agree": 3, "disagree": 0}}, "r²SCAN against r²SCAN+rVV10": {"on_each_member's_sign": {"agree": 3, "disagree": 0}, "on_each_pair's_order": {"agree": 3, "disagree": 0}, "mean_difference": 0.167, "mean_absolute_difference_as_percent_of_the_mean_size": 1.0, "mean_absolute_difference_in_changes_between_members_as_percent_of_their_mean_size": 8.3}, "PBEsol against r²SCAN+rVV10": {"on_each_member's_sign": {"agree": 3, "disagree": 0}, "on_each_pair's_order": {"agree": 3, "disagree": 0}, "mean_difference": 0.433, "mean_absolute_difference_as_percent_of_the_mean_size": 2.6, "mean_absolute_difference_in_changes_between_members_as_percent_of_their_mean_size": 8.3}, "LDA against r²SCAN+rVV10": {"on_each_member's_sign": {"agree": 3, "disagree": 0}, "on_each_pair's_order": {"agree": 3, "disagree": 0}, "mean_difference": -0.333, "mean_absolute_difference_as_percent_of_the_mean_size": 2.0, "mean_absolute_difference_in_changes_between_members_as_percent_of_their_mean_size": 33.3}}}]}